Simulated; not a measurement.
{"formula": "Cs2Li2VTe4", "space_group": "C222", "property": "Bader charges", "method": {"name": "r²SCAN+rVV10, with Bader's analysis of the density", "program": "our DFT code", "known_error": "In our tests on over 100 crystals, our DFT code's and VASP's mean charges of an element differed by 0.01 e in the median, and by about 0.3 e at most, in perchlorates, where our DFT code's match a calculation with all the electrons."}, "notes": ["A Bader charge is not an oxidation state: in a salt it's usually smaller, and in an alloy it also counts how the atoms share the space.", "Our own script averages the atoms' charges, and gives any maximum of the density on a bond between two like atoms of a non-metal or metalloid to those atoms.", "Electrons between the atoms, as in an electride, count as an atom's unless the density has a maximum there.", "The values leave out spin–orbit coupling.", "The remaining notes are on the crystal's structure and ground state.", "r²SCAN+rVV10 can give a metal moments that are too large, or that the real one lacks, and can choose the wrong order."], "caution": "The crystal's structure or ground state is in some doubt; see the notes after the results.", "values": {"mean_charges_e": {"Cs": 0.78, "Li": 0.87, "V": 1.18, "Te": -1.12}, "mean_basin_volumes_Å3": {"Cs": 39.9, "Li": 4.0, "V": 13.2, "Te": 54.3}}, "structure": {"cell": {"a": 6.617, "b": 14.596, "c": 6.586}, "sites": [["Cs", "4k", 0.25, 0.25, 0.2676], ["Li", "2a", 0, 0, 0], ["Li", "2c", 0.5, 0, 0.5], ["V", "2b", 0, 0.5, 0], ["Te", "8l", 0.2279, 0.4003, 0.7743]], "relaxed_in": "r²SCAN+rVV10", "starting_structure": "a calculated one, made by putting other elements into a structure from the Materials Project or the Crystallography Open Database and relaxing it with the learned potential PET-OMat"}, "ground_state": {"method": "r²SCAN+rVV10", "program": "our DFT code", "energy_above_hull_meV_per_atom": 8, "magnetic_order": "ferromagnetic", "kind_of_order_is_decided_in_this_method": false}, "notes_on_the_results": {"notes": ["The remaining notes are on the crystal's structure and ground state.", "The magnetic order is undecided, since the lowest states are too close to rank with confidence."]}, "run_times": {"this_property": ["Our DFT code, r²SCAN+rVV10 single point with Bader charges (9 atoms, 288 k-points, spin-polarised): 2.1 min on 16 vCPUs (Intel Xeon)."]}}